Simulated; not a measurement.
{"step": "SiHCl3* → SiHCl2* + Cl*", "covered_by": "F*, 8 in the cell, or 5.1 a nm²", "face": "IrSi(011)", "about": "Part of a network of reactions for the thermal atomic layer deposition of IrSi on itself. The slab was cut from the crystal at rev-vdW-DF2's lattice (a = 5.556, b = 3.295, c = 6.265 Å), and is 7.4 Å thick, with its lowest 50% of atoms held and Si outermost. In rev-vdW-DF2 it had the lowest surface energy, by only 1 to 3%, of 38 endings of 9 low-index faces that aren't polar, each in its smallest cell, at chemical potentials midway between those of the film's equilibria with its two neighbouring solids. In rev-vdW-DF2's tests of this slab with Cl, CO and an adatom, a finer k-mesh than the energies' moved an energy of adsorption by up to 0.03 eV (1.6%), and more held layers by 0.07 eV (4.1%), where the percentages are of those energies' mean size.", "method": "Plane-wave PAW DFT in our DFT code. rev-vdW-DF2 made the structures and vibrations, from starts that learned potentials proposed, and r²SCAN+rVV10, optB88-vdW and RPBE are single points on those structures. optB88-vdW is close kin to rev-vdW-DF2, so their agreement shows little. RPBE has no dispersion, so it binds large fragments too weakly, to the slab and to each other. A star marks what is adsorbed. Energies are electronic, with no zero-point energy unless they say so. PET-MAD ran with D3 dispersion. The slab is Ir48Si48, with its lowest 48 atoms held, in a cell of 1.57 nm² by 25 Å, with a dipole correction. Its k-mesh is 2×2 shifted for structures and 2×2 shifted for energies, which are extrapolated from a Gaussian smearing of 0.2 eV. Each energy had a search for lower electronic states. rev-vdW-DF2's also tested for a magnet, and the other methods have spin only where it found one. In a bond or a structure the slab's atoms are marked (s) and the layer's (l), and z is from the slab's highest atom under the layer alone. Atoms count as bonded within 1.22 times the sum of their covalent radii plus 0.1 Å, and hollows of different stacking aren't told apart. Wavenumbers are with the slab held still, so by the reduced mass the stretch of a bond to one of its atoms is too low, by up to about half where that atom is much the lighter. The layer is held still too, so the stretch of a heavy atom's bond to one of its light atoms can be several times too low. The layer's copies are spectators, and whatever the equation names is added to them. Every structure has that same count, which stay whole on the slab but are arranged anew, and its energy is taken against the layer alone, as its own search arranged it, which needn't be the lowest way. What is added can squeeze the spectators into the rest of a small cell, which can cost more than on a wide face at this coverage. Only a metal atom that is added, bare or in a complex, may bond to spectators, and not if one of its ligands is their like. Any other bond to one counts as another species, and so as another step. Whether such a layer would form, or last at a process's temperature, isn't tested here. Each reactant and product is at its lowest found, in a cell of its own with the whole layer. But SiHCl3* was sought by landing the free molecule, so a lower form may lie behind a barrier. A path may pass through such a form, and the values still count from the given one.", "the_layer_alone_in_rev-vdW-DF2": {"copies_by_their_bonds": {"F to 1 Si": 8}}, "search": "The learned potential PET-MAD began 18 scans and 40 guesses with the bonds half made, tried tops in 64 further arrangements of the spectators, and refined the lowest. DFT tried 1 of its lowest paths, and a lower one may exist. Moves between sites, of the spectators too, are taken to be faster than the step.", "known_errors": ["Against 15 barriers of small molecules on Ru, Rh, Ir and NiAl, derived from measurements (three are those of functionals that match molecular beams, one of them RPBE), the mean absolute error was 0.41 eV (46% of the mean size) in rev-vdW-DF2, 0.50 (55%) in r²SCAN+rVV10, 0.35 (39%) in optB88-vdW and 0.16 (18%) in RPBE. On average rev-vdW-DF2 put the 7 from the gas 0.56 eV (77%) too low, the 5 splittings on the surface 0.29 eV (31%) too low and the 3 recombinations 0.28 eV (22%) too high. In rev-vdW-DF2, 29 differences between them of over 0.2 eV (0.87 on average) were 58% off, and 86% had the right sign. So rev-vdW-DF2 missed our pass mark (0.2 eV and 25%, with differences under 50% off and 85% right in sign). RPBE met it. Trends between faces are barely tested. No measured case had a halogen, a precursor or a large ligand, or was on Mo or a silicide.", "That check is of clean faces. Among spectators only two values were checked, water's binding among O on Ru and CO's barrier to burning among O on Rh (with 0.44 of a layer, against the measured 0.5), and the mean absolute error was 0.18 eV (20% of the mean size) in rev-vdW-DF2, 0.33 (37%) in r²SCAN+rVV10, 0.18 (21%) in optB88-vdW and 0.27 (30%) in RPBE. These are too few for a pass.", "A lower arrangement may exist. A fragment that is no step's reactant has seldom had such a start.", "Of 161 random states and tops on covered faces, a search twice as long from another seed found one lower by over 0.1 eV for 29 (18%), by 1.12 eV at most, and only a higher one for 25. It found one for 1 of the 2 that had none.", "In 14 random cases with no spin in the narrower cells, VASP's r²SCAN+rVV10 gave the saddles' heights over their two ends within 0.008 eV of this program's on average (1.0% of their mean size), and 0.04 eV at worst."], "outcome": "The top is a saddle that was converged on DFT's forces, with a negative curvature along its mode. DFT relaxations from its two sides gave the structures before and after it. Those could stop at 0.05 eV/Å, so either may be a shelf and no true minimum. The saddle's mode hardly changes the reacting Si–Cl distance, so it's mainly another motion, such as a turn, a slide or an approach to the slab.", "top_above_the_reactants_eV": {"covered": {"rev-vdW-DF2": 0.94, "r²SCAN+rVV10": 1.03, "optB88-vdW": 1.05, "RPBE": 1.61, "range": "0.67 eV, 58% of their mean size (0.11 eV without RPBE)"}}, "top_above_the_free_molecule_eV": {"covered": {"rev-vdW-DF2": 0.47, "r²SCAN+rVV10": 0.44, "optB88-vdW": 0.45, "RPBE": 2.04, "range": "1.60 eV, 188% of their mean size (0.03 eV without RPBE)", "signs": "agree"}}, "top_above_the_products_eV": {"covered": {"rev-vdW-DF2": 1.57, "r²SCAN+rVV10": 1.74, "optB88-vdW": 1.58, "RPBE": 1.37, "range": "0.37 eV, 24% of their mean size (0.17 eV without RPBE)"}}, "reaction_energy_eV": {"covered": {"rev-vdW-DF2": -0.63, "r²SCAN+rVV10": -0.72, "optB88-vdW": -0.54, "RPBE": 0.23, "range": "0.95 eV, 179% of their mean size (0.18 eV without RPBE)", "signs": "differ, but only by RPBE's"}, "clean": {"rev-vdW-DF2": -1.78, "r²SCAN+rVV10": -2.07, "optB88-vdW": -1.59, "RPBE": -1.5}}, "rates": {"about": "By transition-state theory, at kT/h over the highest in free energy of the top and the two sides, with no tunnelling, diffusion or count of equivalent paths. Where two fragments meet, a constant is per site, and is to be multiplied by both coverages. The adsorbate's atoms vibrate harmonically on a rigid slab, with imaginary modes and those under 50 cm⁻¹ raised to that, which understates the entropy of what is loosely bound. They leave out the layer's own vibrations and the entropy of its arrangements.", "°C": [200, 300, 400], "forward": {"rev-vdW-DF2_zero_point_change_to_the_top_eV": 0.01, "rev-vdW-DF2_prefactor_over_the_top_at_300_°C_per_s": "1.9e+11", "log10_rate_constant_per_s": {"rev-vdW-DF2": [1.2, 3.0, 4.2], "r²SCAN+rVV10": [0.3, 2.2, 3.6], "optB88-vdW": [0.0, 2.0, 3.4], "RPBE": [-5.9, -2.9, -0.8], "range": [7.1, 5.9, 5.0], "range_without_RPBE": [1.2, 1.0, 0.8]}}, "backward": {"rev-vdW-DF2_zero_point_change_to_the_top_eV": -0.02, "rev-vdW-DF2_prefactor_over_the_top_at_300_°C_per_s": "3.6e+12", "log10_rate_constant_per_s": {"rev-vdW-DF2": [-3.9, -1.0, 1.0], "r²SCAN+rVV10": [-5.8, -2.6, -0.3], "optB88-vdW": [-4.1, -1.2, 0.9], "RPBE": [-1.9, 0.7, 2.4], "range": [3.9, 3.3, 2.7], "range_without_RPBE": [1.9, 1.6, 1.3]}}, "from_the_gas": {"about": "Of an ideal gas that is trapped at every collision, and then either leaves or takes this step, on 15 sites a nm². It assumes a free way to where the path begins, which may be a ready hole in the layer, so the real chance may be orders of magnitude lower.", "collisions_per_site_and_s_at_10_Pa": [6900.0, 6300.0, 5800.0], "log10_chance_per_collision_if_the_way_in_is_free": {"rev-vdW-DF2": [-10.6, -9.5, -8.7], "r²SCAN+rVV10": [-10.2, -9.2, -8.5], "optB88-vdW": [-10.4, -9.3, -8.6], "RPBE": [-27.4, -23.4, -20.5], "range": [17.2, 14.2, 12.0], "range_without_RPBE": [0.4, 0.3, 0.2]}}}, "in_rev-vdW-DF2": {"apart": {"SiHCl3*": "no bond to the slab", "Cl*": "Cl to 2 Ir", "SiHCl2*": "Cl to 1 Ir; Si to 1 Ir"}, "along_the_path": {"before": {"eV_against_the_top_on_the_structures_mesh": -0.94, "parting_Si2–Cl5_Å": 2.06, "bonded": "no bond to the slab"}, "top": {"eV_against_the_top_on_the_structures_mesh": 0.0, "parting_Si2–Cl5_Å": 2.22, "bonded": "Cl to 1 Ir (×2); Si to 1 Ir"}, "after": {"eV_against_the_top_on_the_structures_mesh": -1.54, "parting_Si2–Cl5_Å": 4.43, "bonded": "Cl to 1 Ir; Si to 1 Ir; Cl to 2 Ir"}}, "at_the_top": {"bonds_to_the_slab_Å": {"Cl1–Ir(s)": [2.46], "Si2–Ir(s)": [2.67], "Cl5–Ir(s)": [2.65]}, "own_bonds_Å": {"Cl1–Si2": 2.29, "Si2–H3": 1.48, "Si2–Cl4": 2.12, "Si2–Cl5": 2.22}, "bader_charge_e": -0.0, "bader_charges_e": {"Cl1": -0.5, "Si2": 2.3, "H3": -0.56, "Cl4": -0.67, "Cl5": -0.58}, "work_function_eV": {"the_layer_alone": 6.68, "with_it": 6.66}, "wavenumbers_cm-1": "24 78 103 104 133 134 183 223 257 278 344 435 678 813 2210", "to_the_nearest_spectators_Å": ["Cl5–F(l) 3.05", "Cl4–F(l) 3.09", "Cl1–F(l) 3.16"]}}, "notes": ["The clean face's top is no saddle.", "The two faces' tops are bound in unlike ways, so their difference includes a change of path.", "In RPBE the reactant lies above the free molecule at this structure, so barriers and rates from that state mean little there."], "doubts": ["Some of these results are doubtful; see the notes after them."], "notes_on_the_results": {"doubts": ["In rev-vdW-DF2 4 of 5 starts of SiHCl2* on the clean face didn't stay as they were. The lowest of those became SiHCl* + Cl*, 0.48 eV below the given state, which may be short-lived.", "On a rigid slab the saddle has no imaginary mode, so its lowest one is left out of the rates."]}, "run_times": ["a search for a fragment's layers with the learned potential PET-MAD (120 atoms): 2,787 s on 16 vCPUs (AMD EPYC).", "anneals by molecular dynamics, and relaxations with a learned potential, and not DFT (104 atoms): 129 s on one shared H100.", "relaxations with a learned potential, and not DFT (104 atoms): 2 s on one shared H100.", "rev-vdW-DF2 relaxation of a slab in our DFT code, 2 runs (104 atoms): 118 to 147 s each on 16 vCPUs (AMD EPYC, Intel Xeon).", "rev-vdW-DF2 single point on a slab in our DFT code, with a search for lower electronic states, 4 runs (104 to 109 atoms): 55 to 563 s each on 16 vCPUs (AMD EPYC, Intel Xeon).", "a search for a fragment's poses with the learned potential PET-MAD (101 atoms): 462 s on 16 vCPUs (AMD EPYC).", "a search for a step's saddles with the learned potential PET-MAD, 2 runs (101 to 109 atoms): 1,037 to 2,416 s each on 16 vCPUs (AMD EPYC).", "a search for a fragment's poses among spectators with the learned potential PET-MAD (109 atoms): 329 s on 16 vCPUs (Intel Xeon).", "rev-vdW-DF2 search for a saddle and its ends in our DFT code, with the learned potential PET-MAD choosing the steps (109 atoms): 5,474 s on 16 vCPUs (Intel Xeon).", "r²SCAN+rVV10 single point on a slab in our DFT code, with a search for lower electronic states, 2 runs (104 to 109 atoms): 163 to 221 s each on 16 vCPUs (AMD EPYC, Intel Xeon).", "optB88-vdW single point on a slab in our DFT code, with a search for lower electronic states, 2 runs (104 to 109 atoms): 55 to 58 s each on 16 vCPUs (AMD EPYC, Intel Xeon).", "RPBE single point on a slab in our DFT code, with a search for lower electronic states, 2 runs (104 to 109 atoms): 82 to 99 s each on 16 vCPUs (Intel Xeon).", "rev-vdW-DF2 force constants of an adsorbate by finite differences in our DFT code (109 atoms): 1,087 s on 16 vCPUs (Intel Xeon)."]}